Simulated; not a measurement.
{"formula": "CaFe3Si2O8(OH)", "space_group": "P2_1/c", "property": "relaxed structure and formation energy", "method": {"name": "r²SCAN+U (U = 2.5 eV on Fe)", "program": "dft", "known_error": "On oxides and halides with a U in our tests, it missed measured formation enthalpies by 0.03 eV per atom and volumes by 1% on average. Its competing phases and elements may have used any of our builds. Put on one zero, their energies agreed within 0.13 meV per atom in nine of ten, but about one magnetic run in fifty ended in another state."}, "notes": ["The hull is built from a list of measured and predicted phases of these elements, in the same method. Most of those were relaxed by a learned potential and then loosely by DFT, which in a few left the potential's cell as it was.", "The energies of the metals with a U, and of O₂, F₂ and Cl₂, each have a shift that is fitted to measured formation enthalpies.", "A label such as Fe1 counts that element's sites, in the structure's order.", "In our tests on oxides, the gap in r²SCAN with a U missed measured ones by 0.5 eV on average, and was about as often too wide as too narrow.", "r²SCAN+U can choose the wrong magnetic order, or give one to a crystal that really has none."], "caution": "Some of these results are doubtful; see the notes after them.", "structure": {"cell": {"a": 5.885, "b": 8.797, "c": 13.022, "beta": 90.4}, "sites": [["Ca", "4e", 0.2454, 0.1299, 0.1879], ["Fe", "4e", 0.005, 0.5486, 0.8898], ["Fe", "4e", 0.2486, 0.2415, 0.9421], ["Fe", "4e", 0.4928, 0.5531, 0.8895], ["H", "4e", 0.2585, 0.0671, 0.7732], ["Si", "4e", 0.2485, 0.6308, 0.4592], ["Si", "4e", 0.253, 0.7274, 0.6793], ["O", "4e", 0.0171, 0.7279, 0.4363], ["O", "4e", 0.0204, 0.6722, 0.1713], ["O", "4e", 0.2453, 0.0279, 0.8991], ["O", "4e", 0.2542, 0.6011, 0.5846], ["O", "4e", 0.2582, 0.609, 0.7771], ["O", "4e", 0.26, 0.1103, 0.7033], ["O", "4e", 0.2699, 0.0314, 0.4902], ["O", "4e", 0.4813, 0.6676, 0.1707], ["O", "4e", 0.4812, 0.7257, 0.4338]], "relaxed_in": "r²SCAN+U (U = 2.5 eV on Fe)", "before_relaxation": {"source": "a measured one from the Crystallography Open Database", "space_group": "P2_1/c", "cell": {"a": 5.836, "b": 8.784, "c": 13.008, "beta": 90.21}, "sites": [["Ca", "4e", 0.2474, 0.1298, 0.1874], ["Fe", "4e", 0.0085, 0.55, 0.89], ["Fe", "4e", 0.2492, 0.2409, 0.9413], ["Fe", "4e", 0.4905, 0.5522, 0.89], ["H", "4e", 0.257, 0.098, 0.759], ["Si", "4e", 0.2492, 0.6308, 0.4595], ["Si", "4e", 0.2518, 0.7276, 0.6791], ["O", "4e", 0.0159, 0.7278, 0.4369], ["O", "4e", 0.0179, 0.6711, 0.1706], ["O", "4e", 0.2481, 0.0264, 0.8982], ["O", "4e", 0.2524, 0.6008, 0.5848], ["O", "4e", 0.2553, 0.6102, 0.7774], ["O", "4e", 0.2559, 0.1096, 0.702], ["O", "4e", 0.2621, 0.0294, 0.491], ["O", "4e", 0.483, 0.6682, 0.1703], ["O", "4e", 0.4829, 0.7272, 0.4354]]}}, "values": {"formation_energy_eV_per_atom": -2.406, "energy_above_hull_meV_per_atom": 0, "band_gap_eV": 1.21, "gap_is_direct": true, "least_direct_gap_eV": 1.21, "density_g_per_cm3": 4.03, "volume_Å3_per_atom": 10.53, "magnetic_order": "antiferromagnetic", "kind_of_order_is_decided_in_this_method": true, "net_moment_μB_per_formula_unit": 0.0, "dimensions_of_bonding": 3, "is_polar": false, "nearest_neighbours_Å": {"H–O": 0.99, "Si–O": 1.6, "Fe–O": 1.96, "Ca–O": 2.3}, "neighbours": {"Ca": "7 O at 2.30 to 2.46 Å", "Fe1": "6 O at 2.04 to 2.26 Å [FeO₆ octahedron, uneven bonds, angles 83 to 99°]", "Fe2": "6 O at 1.96 to 2.31 Å [FeO₆ octahedron, uneven bonds, angles 79 to 99°]", "Fe3": "6 O at 1.96 to 2.10 Å [FeO₆ octahedron, angles 84 to 98°]", "H": "1 O at 0.99 Å, facing 1 O at 1.68 Å (O–H···O 169°)", "Si1 and Si2": "4 O at 1.60 to 1.66 Å [SiO₄ tetrahedron, angles 99 to 114°]", "O1, O2, O5, O8 and O9": "1 Si at 1.63 to 1.64 Å, 2 Fe at 2.03 to 2.31 Å and 1 Ca at 2.39 to 2.46 Å", "O3": "1 Si at 1.60 Å and 1 Fe at 1.96 Å (Si–O–Fe 134°)", "O4": "2 Si at 1.65 and 1.66 Å (129° apart) and 1 Ca at 2.44 Å", "O6": "1 H at 0.99 Å, 2 Fe at 1.96 and 2.04 Å (Fe–O–Fe 98°) and 1 Ca at 2.30 Å", "O7": "5 Fe at 2.00 to 2.26 Å"}, "shortest_distances_of_other_pairs_Å": {"Fe–Fe": 2.87, "Si–Si": 2.99, "Ca–Si": 3.15, "Fe–Si": 3.26, "Ca–Fe": 3.34}, "lowest_mixture_of_other_formulas": [{"formula": "Ca3Fe2Si3O12", "space_group": "Ia-3d", "share_of_atoms": 0.417, "formation_energy_eV_per_atom": -2.969, "structure_is_from": "the Materials Project"}, {"formula": "Fe7Si3O10(OH)8", "space_group": "P1", "share_of_atoms": 0.281, "formation_energy_eV_per_atom": -1.815, "structure_is_from": "the Materials Project"}, {"formula": "Fe2SiO4", "space_group": "Pnma", "share_of_atoms": 0.273, "formation_energy_eV_per_atom": -2.203, "structure_is_from": "the Materials Project"}, {"formula": "Fe3O4", "space_group": "Imma", "share_of_atoms": 0.027, "formation_energy_eV_per_atom": -1.65, "structure_is_from": "the Materials Project"}, {"formula": "Fe", "share_of_atoms": 0.001}], "energy_above_that_mixture_meV_per_atom": -11}, "measured": ["Measured at 138 K: a = 5.836 Å, b = 8.784 Å, c = 13.008 Å and β = 90.21° (Ghose et al., American Mineralogist 70, 1248, 1985; COD 9000981). The relaxed volume is 1.1% larger. In the measured cell, the relaxed fractional coordinates put every atom but H within 0.05 Å of its measured place, and every H within 0.33 Å. A measured place of H is often rough, above all where it was found with X-rays, which hardly see H and put it too near the atom that it is bonded to.", "Measured: density 4.1 g/cm³ (ilvaite, specific gravity of mineral).", "Measured: density 4 g/cm³ (ilvaite, from specific gravity of mineral).", "Measured: volume 10.42 Å³/atom (138 K, diffraction)."], "notes_on_the_results": {"notes": ["DFT reaches this structure both by itself and after a learned potential has taken the relaxation's first steps. No distortion of lower symmetry was looked for, except any that an order of spins or orbitals brings, so the crystal may be unstable against one.", "Through its 7 O, Ca shares edges with 6 Fe and 1 Si, and corners with 5 Si. Through their 6 O, Fe1 and Fe3 each share edges with 2 Ca and 5 Fe, and corners with 2 Fe (Fe–O–Fe 162 to 164°) and 3 Si. Through its 6 O, Fe2 shares edges with 2 Ca and 4 Fe, and corners with 5 Si. Through its 4 O, Si1 shares corners with 3 Ca, 5 Fe and 1 Si (Si–O–Si 129°). Through its 4 O, Si2 shares an edge with 1 Ca, and corners with 2 Ca, 6 Fe and 1 Si (Si–O–Si 129°).", "The formation energy is relative to fcc Ca, Fe's fitted energy, H₂ molecules, diamond Si and O₂'s fitted energy.", "Another structure of this formula, one from the Materials Project in space group Pnma, lies 2 meV per atom above the crystal, which counts as a tie, and has nearly the same volume.", "The lowest calculated mixture of competing phases rests on the fitted energy of Fe, with which that metal's compounds are usually off by 0.1 eV for each of its atoms, and seldom by over 0.3. Alloys and other metal-rich compounds of Fe are left out in r²SCAN+U, and one of them might lower the mixture.", "Occupations of the d shells' natural orbitals, out of 1 for each spin, with U = 2.5 eV on Fe: Fe1, majority 1.00 × 3, 0.99 × 2 and minority 0.91, 0.14, 0.09, 0.04, 0.03; Fe2, majority 1.00 × 4, 0.99 and minority 0.99, 0.13, 0.06, 0.04, 0.03; Fe3, majority 1.00 × 3, 0.99 × 2 and minority 0.27, 0.23, 0.15, 0.08, 0.07.", "The electrons with a U may settle in several states, and this is the lowest that a search found in this cell.", "The band gap is direct, at the zone-boundary point k = (0.5, 0, 0). The valence bands are as high at the zone-boundary point k = (0.5, 0.5, 0), to within 0.01 eV. Here k is in the reciprocal axes of the conventional cell."]}, "run_times": {"relaxation_and_ground_state": ["The learned potential PET-OMat, first guess at the structure, which DFT may not use (64 atoms): 19 s on 4 vCPUs (AMD EPYC).", "r²SCAN+U single point, 83 runs: from 13 s (64 atoms, 30 k-points, light settings) to 4.2 min (64 atoms, 30 k-points, spin-polarised, light settings) on 16 vCPUs, summing to 2.2 h.", "r²SCAN+U search for the lowest filling of the orbitals, 2 runs (64 atoms, 4 k-points, spin-polarised, light settings): 6.9 to 16 min each on 16 vCPUs (Intel Xeon).", "r²SCAN+U search for the lowest filling of the orbitals (64 atoms, 4 k-points, spin-polarised, light settings): 3.6 min on 4 vCPUs (Intel Xeon).", "r²SCAN+U relaxation, 8 runs (spin-polarised): from 71 s (64 atoms, 30 k-points, 9 steps) to 7.6 min (128 atoms, 18 k-points, 9 steps) on 16 vCPUs, summing to 24 min.", "r²SCAN+U single point with band energies, 3 runs (64 atoms, 60 k-points, spin-polarised): from 1.7 min (bands at 44 k-points) to 6.0 min (bands at 91 k-points) on 16 vCPUs, summing to 9.5 min.", "Together these used 51 vCPU-hours."]}}